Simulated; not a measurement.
{"formula": "Li2PdO2", "space_group": "Immm", "property": "point defect", "of": {"defect": "C on O's site"}, "method": {"name": "HSE06 supercell at one k-point, with the atoms held where r²SCAN left them after a search in PBEsol, and corrected for its size", "program": "VASP 6.6.1, with our DFT code for the band gap and the permittivities, and pydefect 0.10.1 for the correction"}, "notes": ["Charges from 0 to −2 were calculated, in a supercell of 80 atoms whose images lie 9.6 Å apart. There, at one mean-value k-point, away from Γ, VASP relaxed ten defect structures with PBEsol, and then, with r²SCAN, the best at each charge that the defect held. A relaxation stops, often at its first step in the second functional, once it is predicted to gain under 4 meV more in the first or 8 meV in the second, and that gain is counted. One that runs out of steps may have up to 50 meV left. The size correction (after Kumagai and Oba) uses a static permittivity of 5.7 to 14.4 by axis.", "In such a compound of Pd, HSE06's gap may be too wide as well as too narrow, and the levels' depths err with it.", "The remaining notes are on the crystal's structure and ground state.", "In our tests on compounds of Rh, Ir, Pd, Pt or Au with oxygen or a halogen, the gap in r²SCAN was typically 30 to 50% narrower than HSE06's, which may itself be too wide."], "caution": "Some of these results are doubtful; see the notes after them.", "values": {"host_band_gap_eV": 3.2, "stable_charges": [0], "further_charges_may_be_stable": true, "transition_levels": []}, "structure": {"cell": {"a": 2.991, "b": 3.743, "c": 9.203}, "sites": [["Li", "4i", 0, 0, 0.2992], ["Pd", "2a", 0, 0, 0], ["O", "4j", 0.5, 0, 0.1509]], "relaxed_in": "r²SCAN", "starting_structure": "a measured one from the Crystallography Open Database"}, "ground_state": {"method": "r²SCAN", "program": "our DFT code", "energy_above_hull_meV_per_atom": 0, "magnetic_order": "none"}, "notes_on_the_results": {"notes": ["VASP then ran HSE06 on two of the defect's structures and on the perfect cell, with the atoms held. Those are the states that were stable in r²SCAN or might become so, and the hybrid hasn't tested any other charge. The valence-band top is the perfect cell's highest level, moved by r²SCAN's step from its k-point to the true top, and the gap of 3.2 eV is HSE06's by our DFT code.", "The defect is neutral at every Fermi level, with no level found in the gap. No positive state was found to be stable in the gap. No negative state was found to be stable in the gap.", "Counting from the valence-band top, the study from r²SCAN's energies, in the same gap, has no level in the gap.", "At a charge of 0, it has 1 O at 1.24 Å and 2 Pd at 1.82 Å, where O had 4 Li at 1.93 to 2.02 Å and 2 Pd at 2.04 Å (of which 4 Li are now 3.31 to 4.20 Å away), and lies 2.3 Å off the site, and one O atom has moved 0.7 Å away from the defect's site.", "No run was made at a positive charge, since the search stops where PBEsol shows no level of the defect's own for more holes, so such a state isn't ruled out.", "At a charge of 0 it has moved so far that it is really an interstitial beside a vacancy. Only the nearest neighbours are listed, so longer bonds may be left out."], "on_the_method": {"known_error": "Only two deep acceptors' levels were checked, which were 0.06 and 0.13 eV deeper than measured."}}, "run_times": {"this_property": ["Our DFT code, r²SCAN single point (5 atoms, 200 k-points): 5 s on 4 vCPUs (AMD EPYC).", "Our DFT code, HSE06 single point with band energies (5 atoms, 243 k-points, bands at 6 k-points): 20 s on 16 vCPUs (AMD EPYC).", "Our DFT code, r²SCAN single point with band energies (5 atoms, 384 k-points, bands at 4 k-points): 7 s on 4 vCPUs (AMD EPYC).", "Our DFT code, r²SCAN DFPT Γ-point phonons, permittivity and Born charges with their ground state (5 atoms, 320 k-points, further k-points of its own for the field's response): 16 s on 16 vCPUs (AMD EPYC).", "pydefect, finite-size charge corrections, 10 runs: 2 to 3 s each on 4 vCPUs, summing to 27 s.", "Its runs, timed or not, include those on the perfect crystal, and the semilocal search for the defect's structures."]}}